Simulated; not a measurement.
{"formula": "Ni6SiTe2", "space_group": "I4mm", "property": "band gap", "method": {"name": "HSE06, without phonons or spin–orbit coupling", "program": "dft", "known_error": "In our tests HSE06 left no gap in two magnets that are measured to have one of about 1 eV or more."}, "notes": ["The calculation keeps the crystal's symmetry, so it could miss a gap that needs orbitals or charges to order, or atoms to pair."], "caution": "Some of these results are doubtful; see the notes after them.", "structure": {"cell": {"a": 3.698, "c": 18.568}, "sites": [["Ni", "2a", 0, 0, 0], ["Ni", "2a", 0, 0, 0.3092], ["Ni", "4b", 0, 0.5, 0.0835], ["Ni", "4b", 0, 0.5, 0.4159], ["Si", "2a", 0, 0, 0.499], ["Te", "2a", 0, 0, 0.173], ["Te", "2a", 0, 0, 0.8195]], "relaxed_in": "r²SCAN", "starting_structure": "a calculated one, made by putting other elements into a structure from the Materials Project or the Crystallography Open Database and relaxing it with the learned potential PET-OMat"}, "values": {"band_gap_eV": 0.0, "sizes_of_the_largest_moments_within_atomic_spheres_μB": {"Ni": 0.85}}, "ground_state": {"method": "r²SCAN", "program": "dft", "energy_above_hull_meV_per_atom": 54, "band_gap_eV": 0.0, "band_gap_with_spin_orbit_eV": 0.0, "magnetic_order": "ferromagnetic", "kind_of_order_is_decided_in_this_method": false}, "notes_on_the_results": {"notes": ["Neither spin has a gap at the Fermi level in HSE06.", "The moments change markedly in HSE06: one on Ni is 0.85 μB, against 0.01 μB in r²SCAN.", "HSE06's run for the gap ends with other moments than the ground state's: the net moment per formula unit goes from 0.22 to 0.82 μB, the moment on one Ni goes from 0.01 to 0.85 μB and some moments are opposed to the others.", "The remaining notes are on the crystal's structure and ground state.", "The magnetic order is undecided, since the lowest states are too close to rank with confidence. DFT often gives a metal weak moments that the real one lacks, so this one's may not be real."]}, "run_times": {"this_property": ["HSE06 single point with band energies (9 atoms, 144 k-points, bands at 8 k-points, spin-polarised): 1.8 min on 16 vCPUs (AMD EPYC).", "PBEsol+U single point (9 atoms, 25 k-points, spin-polarised): 7 s on 4 vCPUs (AMD EPYC).", "HSE06 single point (9 atoms, 144 k-points, spin-polarised): 80 s on 16 vCPUs (AMD EPYC).", "Together these used 50 vCPU-minutes."]}}